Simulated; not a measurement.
{"material": "amorphous Si₆₅N₁₈O₉C₈ at 2.671 g/cm³", "nominal_atomic_percent": {"C": 8.0, "N": 18.0, "O": 9.0, "Si": 65.0}, "how_its_cells_were_made": "Learned potentials (NEPs) cooled 6 melts of about 100 atoms (starting temperature 3500 to 4500 K) at 8.1 to 39 K/ps, at the stated density. Of several coolings of each, the amorphous one of lowest energy was annealed by the learned potential PET-MAD. The amorphous ones were 3 from NEP89 and 3 from the NEP fitted to PBEsol. VASP, in r²SCAN+rVV10 without spin, then relaxed each glass's atoms at 0 K. Springs hindered gas molecules from forming while it was hot, and O from bonding to C or H. The density is an input. So fast a quench leaves far more dangling bonds than a real film has, and the composition may really crystallise or unmix.", "cell": "Number 6 of 6. One cell's values scatter about the glass's.", "atoms_in_the_cell": {"C": 8, "N": 18, "O": 9, "Si": 65}, "structure": {"method": "A learned potential's quench, last relaxed in r²SCAN+rVV10 by our DFT code.", "cubic_cell_side_angstrom": 11.295, "positions_angstrom": {"C": [[9.35, 11.16, 1.78], [10.02, 9.84, 4.59], [6.56, 7.03, 1.53], [6.56, 6.3, 8.03], [8.06, 3.95, 9.64], [4.87, 5.26, 5.39], [4.54, 10.15, 2.66], [0.91, 5.95, 8.67]], "N": [[1.1, 3.39, 10.33], [3.58, 4.4, 11.19], [7.55, 1.98, 0.83], [7.69, 9.43, 2.51], [2.31, 5.31, 4.13], [5.3, 0.81, 5.5], [1.74, 10.02, 4.49], [9.35, 6.83, 4.89], [6.63, 1.78, 8.37], [3.91, 6.35, 9.05], [9.86, 2.67, 0.32], [10.73, 4.83, 3.66], [3.5, 7.86, 4.27], [10.9, 7.74, 6.69], [2.76, 4.29, 7.26], [6.64, 3.03, 4.53], [0.65, 7.52, 4.0], [7.92, 0.22, 4.6]], "O": [[4.85, 8.74, 8.09], [0.67, 2.99, 2.16], [2.34, 9.43, 9.82], [7.89, 4.61, 1.03], [2.21, 8.77, 2.06], [9.42, 2.49, 2.92], [2.77, 6.82, 6.59], [6.07, 7.97, 10.16], [8.42, 3.12, 6.8]], "Si": [[9.09, 5.32, 3.96], [4.21, 3.78, 6.42], [4.72, 7.06, 1.03], [10.87, 3.13, 3.37], [8.25, 3.35, 0.06], [1.4, 3.19, 6.95], [10.57, 0.83, 6.76], [5.24, 0.52, 2.44], [2.95, 10.6, 10.81], [0.97, 0.34, 0.25], [8.17, 2.55, 8.36], [3.77, 1.64, 5.57], [7.3, 5.47, 2.31], [4.93, 10.45, 5.87], [9.44, 10.33, 9.72], [8.16, 9.67, 7.79], [0.94, 10.71, 7.6], [0.48, 5.02, 10.36], [6.53, 1.26, 4.34], [6.77, 8.12, 3.08], [9.59, 5.03, 9.55], [0.97, 6.28, 1.01], [11.17, 8.27, 0.3], [5.3, 7.38, 8.8], [11.02, 4.73, 7.7], [0.28, 10.84, 3.98], [6.46, 5.81, 6.21], [5.33, 2.97, 8.32], [9.78, 6.37, 6.59], [1.84, 1.94, 1.63], [9.13, 1.64, 1.53], [2.68, 2.96, 10.96], [4.58, 5.56, 10.47], [0.8, 5.88, 3.37], [5.84, 10.07, 7.93], [9.39, 7.32, 10.07], [3.35, 6.35, 5.11], [6.52, 0.63, 0.46], [5.64, 4.37, 3.79], [8.68, 10.48, 3.39], [11.04, 10.35, 1.68], [2.52, 10.36, 6.0], [0.63, 9.44, 9.61], [5.91, 0.58, 9.44], [2.63, 5.89, 7.95], [0.1, 7.64, 8.35], [4.85, 8.98, 4.04], [2.39, 1.21, 7.62], [11.14, 2.18, 10.56], [3.37, 1.79, 3.26], [3.71, 1.4, 9.53], [3.34, 4.16, 3.18], [7.34, 7.9, 11.27], [0.44, 1.86, 5.06], [3.14, 5.41, 1.29], [9.92, 1.2, 8.9], [8.13, 7.33, 7.91], [8.95, 10.78, 5.87], [10.65, 8.13, 4.99], [7.78, 3.96, 5.53], [6.45, 4.84, 9.26], [2.03, 8.54, 3.67], [7.99, 10.09, 0.83], [3.7, 9.24, 1.37], [7.62, 7.56, 5.14]]}}, "density": {"method": "It's an input.", "g_per_cm3": 2.67}, "pressure": {"method": "The static pressure at that density, in r²SCAN+rVV10 by our DFT code.", "known_error": "It was within 1.5 GPa of VASP's in 19 films. It depends on the quench, and isn't a prediction of a deposited film's stress.", "gpa": 0.7}, "thermal_conductivity": {"method": "Calculated by the harmonic theory of Allen and Feldman, in r²SCAN+rVV10 without spin, by our plane-wave PAW DFT code. That relaxed the cell's atoms again at its volume, to 0.003 eV/Å, and found its force constants by perturbation theory, at 500 eV and the k-point (¼, ¼, ¼). They were interpolated to 4×4×4 wavevectors. The long-ranged forces of the Born charges are left out in this cell, where the filled and empty levels at that k-point, which may be a defect's, lie within 0.5 eV, and the levels there are smeared by 0.05 eV. A mode's diffusivity sums its couplings to the others by the heat flux, and we gave that sum's delta function a Gaussian's standard deviation of 1.3 meV, which is four spacings of the lower half of the modes. The modes have Bose–Einstein statistics, and the structure is frozen at every temperature. Anharmonicity, the long free paths of sound waves, any electrons' heat and a film's interfaces are left out.", "known_error": "It failed its check, and can read far too low. For 17 films of silicon nitride, silicon and carbon at room temperature, it gave a median 0.7 of the measured value, and 0.4 to 1.0 for eight in ten. It told them apart no better than one constant does. Hydrogenated silicon came out at a third of the measured value, and a bulk diamond-like carbon at under a tenth. Three carbon films read 0.8 to 1.5 at room temperature, and 0.4 to 0.9 at 100 K.", "cautions": ["Some of these results are doubtful; see the notes after them."], "at_300_k_w_per_m_k": 0.879, "along_x_y_and_z_at_300_k_w_per_m_k": [0.873, 0.863, 0.902], "by_temperature_w_per_m_k": {"100 K": 0.46, "150 K": 0.647, "200 K": 0.761, "250 K": 0.833, "300 K": 0.879, "400 K": 0.934, "500 K": 0.962, "600 K": 0.979}, "notes_on_the_results": {"cautions": ["In this cell, halving or doubling the Gaussian changes the value at 100 K by 16%."]}}, "run_times": ["r²SCAN+rVV10 relaxation, perturbation theory and Allen–Feldman sums in our DFT code (100 atoms): 535 s on 16 vCPUs (AMD EPYC)."]}